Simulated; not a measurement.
{"formula": "BeO", "space_group": "P6_3mc", "property": "a dopant's or impurity's charge states, levels and formation energy", "of": {"defect": "Zn on Be's site"}, "series": ["Guests on Be's site in BeO (P6_3mc)", "Zn on Be's site in different crystals"], "results": {"r²SCAN": {"method": {"name": "r²SCAN supercell at one k-point, searched from several starting structures in PBEsol, corrected for its size, and set against HSE06's band edges, with the energies of the states that are stable or nearly so from a larger supercell of 224 atoms", "program": "VASP 6.6.1 for the supercells and the alignment of the band edges, and our DFT code for the host's permittivities, gap in HSE06 and competing phases, with our own scripts for the search, the relaxations and the size correction", "known_error": "As it's run here, against 16 measured levels of s and p elements on a site (12 in Si or Ge), this method was 0.09 eV off on average, or 7% of the gap (34% at worst), where guessing mid-gap is 31% off. That passed our mark. It gave no value for 2 more. The tests of the method as it's run here weren't blind: the calculation, and our rules for which values count, were refined after results on those cases had been seen, though nothing was fitted to them. Localised holes have come out as much as 0.8 eV too deep, which for Zn in Ga₂O₃ was 108% of the measured depth. Formation energies were checked only for 8 interstitial 3d metals in Si, and were 0.43 eV (16%) from measured ones on average, and mostly too low.", "formation_energies": "They are VASP's, all lowered by 0.11 eV, which is our DFT code's difference from it on single points at a charge of 0, each with its own elements. That is because VASP's PAW files here are lighter."}, "values": {"host_band_gap_in_HSE06_eV": 9.56, "stable_charges": [1, 0, -2], "transition_levels": [{"charges": "+1/0", "rests_on": "the carrier's orbital in the distorted cell without it, which avoids self-interaction", "above_valence_band_eV": 0.91, "below_conduction_band_eV": 8.66, "kind": "hole localised at the defect"}, {"charges": "0/-2", "above_valence_band_eV": 8.66, "below_conduction_band_eV": 0.91}], "formation_energy_with_fermi_level_at_valence_band_top_eV": {"+1": 0.2, "0": 1.1, "-1": 10.05, "-2": 18.42}, "formation_energy_with_fermi_level_in_mid_gap_eV": 1.1, "growth_for_these_energies": {"favours_the_defect": "most", "chemical_potentials_from_elements_at_0_K_eV": {"Zn": 0.0, "Be": -2.67}, "in_equilibrium_with": ["solid ZnO from the Materials Project"]}, "unpaired_electrons": {"+1": 1, "0": 0, "-2": 0}}, "bader_charges": {"method": "Bader's partition of r²SCAN's density in our DFT code, on VASP's structures and spins, in units of e. They are usually much smaller than formal charges.", "by_the_cell's_charge": {"0": {"guest": 1.3, "atom_that_it_replaces": 1.76, "nearest_neighbours": [{"element": "O", "count": 4, "mean_charge": -1.64, "in_the_perfect_crystal": -1.76}]}, "−2": {"guest": 0.08, "atom_that_it_replaces": 1.76, "nearest_neighbours": [{"element": "Be", "count": 1, "mean_charge": 1.72, "in_the_perfect_crystal": 1.76}, {"element": "O", "count": 4, "mean_charge": -1.73, "in_the_perfect_crystal": -1.76}]}}}, "second_code": {"method": "Our DFT code repeated the stable states in r²SCAN as single points on VASP's structures and spins, with its own PAW files and its own energies of the elements. It then searched each for a lower electronic state, with the spin free and the atoms held. The structures, the band edges, any change in a larger supercell and any hydrogen-like estimate are taken from the first calculation, so those aren't checked. For a localised carrier only the closed shell at its structure was repeated, since its energy is taken from that.", "levels_above_valence_band": {"(+1/0)": {"VASP_eV": 0.91, "dft_eV": 0.88, "difference_as_percent_of_the_gap": -0.3}, "(0/−2)": {"VASP_eV": 8.66, "dft_eV": 8.66, "difference_as_percent_of_the_gap": 0.0}}, "formation_energy_from_the_elements_in_mid_gap": {"VASP_eV": 3.88, "dft_eV": 3.77, "difference_as_percent": -2.8}, "search_by_charge": {"0": "It found no state more than 0.05 eV lower.", "−2": "It found no state more than 0.05 eV lower."}}, "g0w0": {"method": "Our DFT code ran G₀W₀ from r²SCAN, without spin–orbit coupling, on the host's own cell, with a k-mesh of 5×5×3, and on the defect's closed shells, with the supercell's 104 sites and one k-point. A closed shell's quasiparticle gives the level with the atoms held, and our own code corrects that for the cell's size, taking its charge as a point. VASP's energy of the relaxation that follows is added where an electron leaves, and subtracted where one arrives. A level that takes several electrons at once is the mean of its steps. These levels weren't converged in the cell's size or checked against measurements, and a d or f level can depend strongly on the functional from which G₀W₀ starts.", "host's_gap_eV": 11.27, "levels": {"(0/−2)": {"r²SCAN's_level_as_percent_of_HSE06's_gap": 91, "G₀W₀'s_level_above_its_valence_band_eV": 9.65, "as_percent_of_its_gap": 86, "steps": [{"from_charge": 0, "to_charge": -1, "G₀W₀'s_level_with_the_atoms_held_eV": 11.18, "r²SCAN's_relaxation_energy_eV": 1.0, "change_in_a_larger_supercell_eV": -0.07}, {"from_charge": -2, "to_charge": -1, "G₀W₀'s_level_with_the_atoms_held_eV": 7.37, "r²SCAN's_relaxation_energy_eV": 1.85, "change_in_a_larger_supercell_eV": -0.02}]}}}}, "HSE06": {"method": {"name": "HSE06 supercell at one k-point, with the atoms relaxed from where r²SCAN left them after a search in PBEsol, and corrected for its size, with r²SCAN's changes of energy in a larger supercell of 224 atoms", "program": "Our DFT code, after the semilocal runs in VASP 6.6.1, with our own scripts for the search, the relaxations and the size correction", "known_error": "As it's run here, against 18 measured levels of s and p elements on a site (13 in Si or Ge), this method was 0.08 eV off on average, or 9% of the gap (36% at worst), and mostly too high, where guessing mid-gap is 32% off. That passed our mark. The tests of the method as it's run here weren't blind: the calculation, and our rules for which values count, were refined after results on those cases had been seen, though nothing was fitted to them. It usually binds a localised hole less deeply than the study in r²SCAN does."}, "values": {"stable_charges": null, "transition_levels": null}}, "DD-RSH-CAM": {"method": {"name": "DD-RSH-CAM supercell at one k-point, with the atoms relaxed from where r²SCAN left them after a search in PBEsol, and corrected for its size, with r²SCAN's changes of energy in a larger supercell of 224 atoms", "program": "Our DFT code, after the semilocal runs in VASP 6.6.1, with our own scripts for the search, the relaxations and the size correction", "known_error": "As it's run here, against 16 measured levels of s and p elements on a site (13 in Si or Ge), this method was 0.10 eV off on average, or 10% of the gap (42% at worst), and mostly too high, where guessing mid-gap is 31% off. That passed our mark. It gave no value for 2 more. The tests of the method as it's run here weren't blind: the calculation, and our rules for which values count, were refined after results on those cases had been seen, though nothing was fitted to them. Localised holes have come out over 1 eV too deep, which for Li in MgO is over 150% of the measured depth."}, "values": {"host_band_gap_eV": 11.66, "stable_charges": [2, 1, 0, -2], "transition_levels": [{"charges": "+2/+1", "above_valence_band_eV": 0.26, "below_conduction_band_eV": 11.4}, {"charges": "+1/0", "above_valence_band_eV": 1.2, "below_conduction_band_eV": 10.46}, {"charges": "0/-2", "above_valence_band_eV": 10.13, "below_conduction_band_eV": 1.53}]}}}, "formation_energy_from_the_elements_in_mid_gap": {"about": "The guest comes from its element at 0 K, and any atom that it replaces returns to its own, so no compound limits their chemical potentials. The Fermi level is in the middle of HSE06's gap, and each method has its own lowest charge there. The elements have r²SCAN's structures and magnetic orders in each method, but for weak moments and moves worth under 0.05 eV, and any change that r²SCAN found in a larger supercell is added in each. Unless it's noted otherwise, the r²SCAN and rev-vdW-DF2 values are VASP's, shifted by our DFT code's difference from it on single points in r²SCAN. The HSE06 value comes from the same code and supercells as its levels, with no dispersion forces. The rev-vdW-DF2 value comes from single points in VASP on r²SCAN's structures and spins, at each charge within 0.5 eV of the lowest in r²SCAN. HSE06's and rev-vdW-DF2's formation energies haven't been checked against measurements.", "r²SCAN": {"program": "VASP, shifted towards our DFT code", "charge": 0, "energy_eV": 3.77}, "HSE06": {"no_value": "It isn't settled in this method."}, "rev-vdW-DF2": {"program": "VASP, shifted towards our DFT code", "charge": 0, "energy_eV": 4.0}, "agreement": {"on_the_sign": "they agree", "spread_eV": 0.23, "spread_as_percent_of_the_mean_size": 6}}, "explaining_quantities": {"about": "These are for the first supercell, and the charges that came out stable, except those whose energy is only an estimate. Each functional relaxes from the last one's structure, and stops once it's predicted to gain under 8 meV more (16 in r²SCAN, after its first step), so distances may be a few hundredths of an Å off its own minimum, or still the last one's. One k-point can split bonds that should be equal, by as much as 6% for a soft centre in a narrow gap, and so a splitting of that size doesn't show a real distortion. A guest's move off its site may be false too. Orbitals are Kohn–Sham ones at the supercell's one k-point, which misses the band edges, and count from that functional's own valence-band top with no correction for the cell's charge, so they aren't transition levels. The nearest atoms needn't all be bonded.", "host_band_edges_on_r²SCAN's_structure_with_the_mean_potentials_aligned": {"r²SCAN": {"valence_band_top_eV": 0.0, "conduction_band_bottom_eV": 8.57}, "HSE06": {"valence_band_top_eV": -0.89, "conduction_band_bottom_eV": 8.67}}, "host_static_permittivity_in_r²SCAN_principal_values": [6.7, 6.7, 7.5], "r²SCAN": {"moments_and_shares": "within VASP's atomic spheres", "nearest_atoms_of_the_replaced_atom_Å": {"O": [1.64, 1.64, 1.64, 1.65]}, "by_charge": {"+1": {"nearest_atoms_Å": {"O": [1.84, 1.84, 1.84, 1.88]}, "guest_off_its_site_Å": 0.09, "largest_move_of_a_host_atom_Å": 0.23, "percent_of_the_trapped_carrier_on_the_guest": 32}, "0": {"no_atom_moved_in_this_functional": true, "nearest_atoms_Å": {"O": [1.88, 1.88, 1.88, 1.88]}, "guest_off_its_site_Å": 0.0, "largest_move_of_a_host_atom_Å": 0.24, "the_cell's_moment_μB": 0, "highest_filled_orbital": {"eV": 0.1, "percent_on_the_guest": 19}, "lowest_empty_orbital": {"eV": 8.33, "percent_on_the_guest": 26}}, "-2": {"nearest_atoms_Å": {"O": [1.99, 1.99, 2.11, 2.35], "Be": [2.17]}, "guest_off_its_site_Å": 0.18, "largest_move_of_a_host_atom_Å": 0.77, "the_cell's_moment_μB": 0, "highest_filled_orbital": {"eV": 5.64, "percent_on_the_guest": 37}, "lowest_empty_orbital": {"eV": 9.06, "percent_on_the_guest": 24}}}}, "HSE06": {"moments_and_shares": "Hirshfeld's and Voronoi's, in our DFT code", "nearest_atoms_of_the_replaced_atom_Å": {"O": [1.64, 1.64, 1.64, 1.65]}, "by_charge": {"0": {"is_settled": false, "nearest_atoms_Å": {"O": [1.87, 1.87, 1.87, 1.88]}, "guest_off_its_site_Å": 0.01, "largest_move_of_a_host_atom_Å": 0.23, "the_cell's_moment_μB": 0, "highest_filled_orbital": {"eV": -0.01, "percent_on_the_guest": 8}, "lowest_empty_orbital": {"eV": 9.53, "percent_on_the_guest": 17}}, "-2": {"is_settled": false, "nearest_atoms_Å": {"O": [1.97, 1.98, 2.1, 2.38], "Be": [2.13]}, "guest_off_its_site_Å": 0.16, "largest_move_of_a_host_atom_Å": 0.76, "the_cell's_moment_μB": 0, "highest_filled_orbital": {"eV": 5.92, "percent_on_the_guest": 30}, "lowest_empty_orbital": {"eV": 10.03, "percent_on_the_guest": 16}}}}, "DD-RSH-CAM": {"moments_and_shares": "Hirshfeld's and Voronoi's, in our DFT code", "nearest_atoms_of_the_replaced_atom_Å": {"O": [1.64, 1.64, 1.64, 1.65]}, "by_charge": {"+2": {"nearest_atoms_Å": {"O": [1.8, 1.81, 1.98, 2.07]}, "guest_off_its_site_Å": 0.19, "largest_move_of_a_host_atom_Å": 0.31, "the_cell's_moment_μB": 2, "moment_on_the_guest_μB": 0.11, "highest_filled_orbital": {"eV": -0.35, "percent_on_the_guest": 0}, "lowest_empty_orbital": {"eV": 2.97, "percent_on_the_guest": 12}}, "+1": {"nearest_atoms_Å": {"O": [1.84, 1.84, 1.84, 2.11]}, "guest_off_its_site_Å": 0.19, "largest_move_of_a_host_atom_Å": 0.27, "the_cell's_moment_μB": 1, "moment_on_the_guest_μB": 0.05, "highest_filled_orbital": {"eV": -0.21, "percent_on_the_guest": 2}, "lowest_empty_orbital": {"eV": 3.84, "percent_on_the_guest": 10}}, "0": {"nearest_atoms_Å": {"O": [1.88, 1.88, 1.88, 1.89]}, "guest_off_its_site_Å": 0.01, "largest_move_of_a_host_atom_Å": 0.24, "the_cell's_moment_μB": 0, "highest_filled_orbital": {"eV": -0.11, "percent_on_the_guest": 4}, "lowest_empty_orbital": {"eV": 11.76, "percent_on_the_guest": 15}}, "-2": {"nearest_atoms_Å": {"O": [1.96, 1.96, 2.09, 2.43], "Be": [2.15]}, "guest_off_its_site_Å": 0.14, "largest_move_of_a_host_atom_Å": 0.76, "the_cell's_moment_μB": 0, "highest_filled_orbital": {"eV": 6.63, "percent_on_the_guest": 30}, "lowest_empty_orbital": {"eV": 12.23, "percent_on_the_guest": 6}}}}}, "structure": {"host": {"relaxed_in": "r²SCAN", "relaxed_by": "our DFT code", "cell": {"a": 2.691, "c": 4.371}, "sites": [["Be", "2b", "1/3", "2/3", 0], ["O", "2b", "1/3", "2/3", 0.3777]], "starting_structure": "a measured one from the Crystallography Open Database"}, "defect_in_r²SCAN": {"supercell_vectors_Å": [[6.727, 6.991, 0.0], [-2.691, 9.321, 0.0], [4.036, 2.33, 8.741]], "the_16_nearest_atoms_from_the_guest_by_charge_Å": {"+1": [["O", -1.54, -0.89, -0.48], ["O", 0.01, 1.78, -0.48], ["O", 1.54, -0.89, -0.49], ["O", -0.01, 0.0, 1.88], ["O", 0.0, 0.0, -2.55], ["Be", -1.4, -0.81, -2.14], ["Be", 0.01, 1.62, -2.14], ["Be", 1.41, -0.81, -2.14], ["Be", -2.77, 0.0, 0.1], ["Be", 1.39, -2.39, 0.09], ["Be", -1.37, 2.41, 0.09], ["Be", 1.39, 2.4, 0.09], ["Be", 2.77, -0.01, 0.09], ["Be", -1.39, -2.4, 0.1], ["Be", 1.43, -0.83, 2.31], ["Be", 0.0, 1.65, 2.31]], "0": [["O", 0.0, 1.78, -0.61], ["O", 0.0, 0.0, 1.88], ["O", 1.54, -0.89, -0.61], ["O", -1.54, -0.89, -0.6], ["O", 0.0, 0.0, -2.69], ["Be", -1.39, -0.8, -2.21], ["Be", 0.0, 1.6, -2.22], ["Be", 1.39, -0.8, -2.22], ["Be", 1.36, 2.38, 0.0], ["Be", 1.38, -2.37, 0.0], ["Be", 1.36, -0.79, 2.24], ["Be", -1.37, -0.78, 2.25], ["Be", 0.0, 1.58, 2.25], ["Be", 2.74, -0.02, 0.0], ["Be", -2.75, -0.01, 0.0], ["Be", -1.36, 2.39, 0.0]], "-2": [["O", -0.16, 1.85, -0.72], ["O", -1.68, -0.78, -0.71], ["O", 1.64, -0.94, -0.95], ["Be", 1.07, -0.62, 1.78], ["O", -0.25, 0.15, 2.33], ["Be", 1.23, -2.22, -0.1], ["Be", 2.54, 0.05, -0.1], ["Be", 1.2, 2.4, -0.08], ["Be", -1.5, -2.24, -0.08], ["O", -0.12, 0.07, -2.8], ["Be", -1.54, -0.71, 2.23], ["Be", -0.15, 1.7, 2.23], ["Be", -1.51, -0.71, -2.28], ["Be", -0.14, 1.66, -2.28], ["Be", 1.29, -0.75, -2.4], ["Be", -1.48, 2.44, -0.08]]}}}, "notes": {"on all the methods": ["Charges from +2 to −2 were calculated, in a supercell of 104 atoms whose images lie 9.7 Å apart. There, at one mean-value k-point, away from Γ, VASP relaxed 46 defect structures with PBEsol, and then, with r²SCAN, the best at each charge that the defect held. A relaxation stops, often at its first step in the second functional, once it is predicted to gain under 4 meV more in the first or 8 meV in the second (16 after its first step), and that gain is counted. One that runs out of steps may have up to 50 meV left. The size correction (after Kumagai and Oba) uses a static permittivity of 6.7 to 7.5 by axis. Of the structures in PBEsol, 24 began from random distortions, at charges of +1, 0, −1 and −2. Where PBEsol left other forms near the best there, the lowest few were relaxed in r²SCAN too. Last, three in PBEsol began from the best structure of a nearby charge. That stage found no clearly lower state that is counted.", "An electron that might trap itself beside it wasn't sought.", "Every value leaves out spin–orbit coupling, which in r²SCAN hardly changes the host's gap.", "The host was relaxed with its symmetry kept. On a coarser k-mesh that both codes took, VASP's gap with the supercell's PAW files differs from our DFT code's in HSE06 by +0.000 eV (+0.0%), and in DD-RSH-CAM by −0.006 eV (−0.1%).", "DD-RSH-CAM's share of exact exchange comes from the electronic permittivity in r²SCAN, and wasn't made self-consistent. Fitted to the screening in the random-phase approximation on r²SCAN's bands, its inverse range is 1.55 Å⁻¹.", "The search can still miss a lower structure. In 91 settled defects of a random sample, twelve further random starting structures at each charge that they held lowered the least energy at some Fermi level by over 0.1 eV in 11, in r²SCAN's first supercell. The median of those falls was 0.4 eV (17% of the gap), and the largest 1.9 eV. Counting unstable charges too, 27 of 424 states fell by over 0.1 eV. This record's values include no such further random structures.", "To scale any error here, 0.1 eV is 1% of this crystal's gap in HSE06. The tests and other runs of ours that the methods' notes cite mostly used earlier builds of the programs."], "on r²SCAN": ["Aligned by the mean electrostatic potential, HSE06's valence-band top lies 0.89 eV below r²SCAN's, and its conduction-band bottom 0.10 eV above r²SCAN's, whose gap is 8.57 eV with the supercell's settings. Unless it is said below, a deep level stays put while those edges move, so its depth changes by that edge's shift.", "With r²SCAN, VASP also relaxed the states that are stable or nearly so in a larger supercell, of 224 atoms whose images lie 12.5 Å apart, and corrected them likewise. That changed their energies by −0.03 eV at +1 with the hole trapped, −0.04 eV at 0, −0.11 eV at −1 and −0.13 eV at −2. One more state was run in that cell, but at a charge of +1 in a form that isn't r²SCAN's stable one, a carrier that was held in the first cell didn't stay localised there by our test, which can be too strict, so its energy is less sure. The results include those changes, while the structures and the relaxation that follows a capture are the first cell's. Any other charge takes the change of the nearest one that was repeated without a trapped carrier. Counting from the valence-band top, the first cell alone gave (+1/0) at 0.92 eV; (0/−2) at 8.70 eV.", "At the level (+1/0) the hole is localised on and around one O (one with 3 Be and 1 Zn neighbours). Its energy is taken from the orbital that it empties, in the distorted cell with that orbital filled, since r²SCAN would spread it out, and moves with the valence-band top from r²SCAN to HSE06. The level (0/−2) takes more than one electron at once (negative U), and there the charge −1 lies 0.29 eV higher.", "At a charge of 0, it has 4 O at 1.88 Å, where Be had 4 O at 1.64 Å. At a charge of −2, it has 4 O at 1.99 to 2.35 Å and 1 Be at 2.17 Å, where Be had 4 O at 1.64 Å, and 2 O atoms have moved 0.6 to 0.8 Å away from the defect's site. At a charge of +1 the defect has the localised hole. 35% of its orbital is on one O, with 32% on one Zn and 7% on another O nearby. The first O's 3 bonds to Be, of 1.62 Å, lengthen by 0.09 Å, and its bond to Zn, of 1.88 Å, hardly changes.", "Of that relaxation, 0.34 eV is the correction for the cell's size, mostly for the ions' polarisation beyond it. The motion and its forces are only those within the cell. By the forces that set off that motion, the phonons' mean energy is 84 meV, and so the Huang–Rhys factor is 22. That makes the band 0.93 eV wide at half its height in the cold, and 0.97 eV at 300 K. The two states' parabolas cross 5.7 eV up, which is the classical barrier to capture without light. Any error in HSE06's gap passes into these energies. That isn't among the levels above, since the state at a charge of −1 misses being stable by 0.29 eV where it comes nearest. In that state, with one unpaired electron and 54% of the atoms' spin on one Zn and one O, it has 4 O at 1.97 to 2.05 Å, where Be had 4 O at 1.64 Å. Stiff modes rule the phonons' mean energy, so the Huang–Rhys factor is a lower bound. The hole is taken from its band's edge, though by this method it first traps itself in this crystal, by 0.62 eV, which would lower the zero-phonon line by as much. In our tests of an earlier version of this method in GaN, emission peaks were 0.15 to 0.9 eV too low, or 4 to 26% of its gap.", "By this method a hole also traps itself in the perfect crystal, by 0.62 eV, so no more than the rest of its depth binds it to the defect.", "O₂ is taken as no richer than at 1000 K and 1 bar, and all else is at 0 K. With the Fermi level less than 0.35 eV below the conduction-band bottom its energy is below zero, so it would form until it had pushed the Fermi level back.", "The supercell's shape and volume were held, and the strain around this Zn reaches its images, so the formation energies may be too high or too low.", "HSE06 often makes so wide a gap too narrow, by a few tenths of an eV or, in the widest, by over 2 eV, so levels may lie further from one edge or both than is given, and one just inside the true gap may be missed. The edges' error also passes into the formation energies of charged states, and of those with a shallow or localised carrier.", "The chemical potentials rest on energies at 0 K in r²SCAN, by our DFT code, of the elements, the host and any competing phases, each relaxed within its symmetry and searched for lower magnetic states in small cells. Those phases were picked from lists of known and predicted crystals by earlier calculations and learned potentials' estimates, so one may have been missed. Unmeasured cells that seem to be only the host with a little of the guest weren't counted.", "The formation energy depends only on the difference between the two chemical potentials, and other pairs may give the same.", "Only the nearest neighbours are listed, so longer bonds may be left out."], "on HSE06": ["Our DFT code then relaxed the perfect cell and six of the defect's structures in HSE06, on the same lattice. The perfect cell's atoms hardly moved. The valence-band top and the gap of 9.56 eV are HSE06's by our DFT code for the crystal's own cell, whose atoms were relaxed likewise, but on a k-mesh and with its symmetry kept. That hardly changed the gap.", "At each structure's end our DFT code searched for a lower electronic state, with the net spin free. The atoms were held in that search, so it can miss a state that is lower only once they have moved. For the states that count it found none more than 0.03 eV lower.", "With r²SCAN, VASP also relaxed the states that are stable or nearly so in a larger supercell, of 224 atoms whose images lie 12.5 Å apart, and corrected them likewise. That changed their energies by −0.03 eV at +1, −0.04 eV at 0, −0.11 eV at −1 and −0.13 eV at −2. One more state was run in that cell, but at a charge of +1 in a form that isn't r²SCAN's stable one, a carrier that was held in the first cell didn't stay localised there by our test, which can be too strict, so its energy is less sure. HSE06 wasn't run in that cell, and its energies at those charges are given the same changes. Any other charge takes the change of the nearest one that was repeated without a trapped carrier. Where its own hole is spread and not trapped, that state takes the change of the one without it.", "Its levels in HSE06 aren't settled, since the study in r²SCAN, with self-interaction taken out, traps a hole on it, and the hybrid binds it less than that study does, and by under 0.6 eV if at all, starting from a structure from that study.", "Counting from the valence-band top, the study from r²SCAN's energies, in the same gap, has (+1/0) at 0.91 eV; (0/−2) at 8.66 eV. That study's energy at a charge of +1 isn't plain r²SCAN's, whose self-interaction tends to spread a carrier. The trapped hole's energy is taken from its orbital, as calculated in the same structure without that carrier.", "These further numbers aren't settled. By HSE06's own states, at +2, +1, 0, −1 and −2, (+1/0) lies 0.02 eV inside the valence band, and (0/−2) lies 1.01 eV below the conduction-band bottom."], "on DD-RSH-CAM": ["Our DFT code then relaxed the perfect cell and six of the defect's structures in DD-RSH-CAM, on the same lattice. The perfect cell's atoms hardly moved. The valence-band top and the gap of 11.66 eV are DD-RSH-CAM's by our DFT code for the crystal's own cell, whose atoms were relaxed likewise, but on a k-mesh and with its symmetry kept. That narrowed the gap by 0.01 eV. DD-RSH-CAM's share of exact exchange falls from 100% at short range to 34% at long range, which is the inverse of the crystal's electronic permittivity, and is half way between at 0.3 Å.", "At each structure's end our DFT code searched for a lower electronic state, with the net spin free. The atoms were held in that search, so it can miss a state that is lower only once they have moved. For the states that count it found none more than 0.03 eV lower.", "With r²SCAN, VASP also relaxed the states that are stable or nearly so in a larger supercell, of 224 atoms whose images lie 12.5 Å apart, and corrected them likewise. That changed their energies by −0.03 eV at +1, −0.04 eV at 0, −0.11 eV at −1 and −0.13 eV at −2. One more state was run in that cell, but at a charge of +1 in a form that isn't r²SCAN's stable one, a carrier that was held in the first cell didn't stay localised there by our test, which can be too strict, so its energy is less sure. DD-RSH-CAM wasn't run in that cell, and its energies at those charges are given the same changes. Any other charge takes the change of the nearest one that was repeated without a trapped carrier. Where its own hole is spread and not trapped, that state takes the change of the one without it.", "As the Fermi level rises through the gap, the defect's charge goes from +2 to +1, then 0, then −2. (+2/+1) lies 0.26 eV above the valence-band top and 11.40 eV below the conduction-band bottom. (+1/0) lies 1.20 eV above the valence-band top and 10.46 eV below the conduction-band bottom. (0/−2) lies 10.13 eV above the valence-band top and 1.53 eV below the conduction-band bottom. It takes more than one electron at once (negative U), and there the charge −1 lies 0.31 eV higher.", "Counting from the valence-band top, the study from r²SCAN's energies, in HSE06's gap of 9.6 eV, has (+1/0) at 0.91 eV; (0/−2) at 8.66 eV. That puts (+1/0) 8.66 eV and (0/−2) 0.91 eV below HSE06's conduction-band bottom. That study's energy at a charge of +1 isn't plain r²SCAN's, whose self-interaction tends to spread a carrier. The trapped hole's energy is taken from its orbital, as calculated in the same structure without that carrier.", "At a charge of 0, it has 4 O at 1.88 Å, where Be had 4 O at 1.64 Å. At a charge of +1, with one unpaired electron and 72% of the atoms' spin on one O, it has 4 O at 1.84 to 2.11 Å, where Be had 4 O at 1.64 Å. At a charge of +2, with two unpaired electrons and 68% of the atoms' spin on two O, it has 4 O at 1.80 to 2.07 Å, where Be had 4 O at 1.64 Å. At a charge of −2, it has 3 O at 1.96 to 2.09 Å and 1 Be at 2.15 Å, where Be had 4 O at 1.64 Å (of which 1 O is now 2.43 Å away), and 2 O atoms have moved 0.6 to 0.8 Å away from the defect's site.", "The defect's own relaxation in DD-RSH-CAM gained 0.90 eV at +2, 0.26 eV at +1, 0.01 eV at 0, 0.11 eV at −1 and 0.10 eV at −2. With self-interaction taken out, the study in r²SCAN traps a hole 0.91 eV from the valence-band top, at a charge of +1. Methods can differ by half an eV or more on such a carrier, even on one structure.", "The following capture's numbers are only for information, and aren't settled, since one of its two states isn't counted as stable. At a charge of −2 the defect can capture a hole from the valence-band top, which frees 9.82 eV. The atoms then move, by 3.3 amu^½ Å in mass-weighted distance, and give 2.06 eV to phonons, so the emission peaks at 7.76 eV. Of that relaxation, 0.33 eV is the correction for the cell's size, mostly for the ions' polarisation beyond it. The motion and its forces are only those within the cell. By the forces that set off that motion, the phonons' mean energy is 84 meV, and so the Huang–Rhys factor is 25. That makes the band 0.98 eV wide at half its height in the cold, and 1.02 eV at 300 K. The two states' parabolas cross 7.3 eV up, which is the classical barrier to capture without light. Any error in DD-RSH-CAM's gap passes into these energies. This capture is at the level (−1/−2), 9.82 eV above the valence-band top and 1.84 eV below the conduction-band bottom. That isn't among the levels above, since the state at a charge of −1 misses being stable by 0.31 eV where it comes nearest. In that state, with one unpaired electron, it has 4 O at 1.97 Å, where Be had 4 O at 1.64 Å.", "That near the valence-band top, and at so high a charge, (+2/+1) may not lie in the gap at all, given the error of the correction for the cell's size.", "In our tests on oxides of Zn, Cd or main-group metals, DD-RSH-CAM's gap was usually wider than the measured one, in nine of them by 0.7 eV on average. So this gap may be too wide, and levels may lie nearer one edge or both than is given.", "The search can miss holes that are trapped on separate anions, and the hybrid was given a further start for them only where its notes say so, on one choice of atoms. So a state with several holes may lie lower than any here, by some tenths of an eV or more, which would move or add levels on the valence band's side.", "Only the nearest neighbours are listed, so longer bonds may be left out."]}, "run_times": ["HSE06 single point, with a search for lower states, in our DFT code (104 atoms): 123 s on 8 vCPUs (AMD EPYC).", "HSE06 relaxation, with a search for lower states, in our DFT code, 7 runs (104 atoms): 61 to 1,904 s each on 8 vCPUs (AMD EPYC, Intel Xeon).", "HSE06 band edges of the host in our DFT code, 2 runs (4 atoms): 5 to 6 s each on 16 vCPUs (AMD EPYC).", "HSE06 relaxation of the host's own cell in our DFT code (4 atoms): 7 s on 8 vCPUs (AMD EPYC).", "DD-RSH-CAM single point, with a search for lower states, in our DFT code, 2 runs (104 atoms): 230 to 342 s each on 8 vCPUs (AMD EPYC, Intel Xeon).", "DD-RSH-CAM relaxation, with a search for lower states, in our DFT code, 7 runs (104 atoms): 119 to 2,479 s each on 8 vCPUs (AMD EPYC, Intel Xeon).", "DD-RSH-CAM band edges of the host in our DFT code (4 atoms): 6 s on 16 vCPUs (AMD EPYC).", "DD-RSH-CAM relaxation of the host's own cell in our DFT code (4 atoms): 14 s on 8 vCPUs (AMD EPYC).", "DD-RSH-CAM band edges of the host in our DFT code (4 atoms): 28 s on 8 vCPUs (Intel Xeon).", "r²SCAN single point, with a search for lower states, in our DFT code, 4 runs (104 atoms): 40 to 101 s each on 8 vCPUs (Intel Xeon).", "r²SCAN single point of a reference in our DFT code, 2 runs (2 atoms): 3 to 6 s each on 8 vCPUs (AMD EPYC).", "G₀W₀ of the host in our DFT code (4 atoms): 12 s on 16 vCPUs (Intel Xeon).", "G₀W₀ of a doped supercell in our DFT code, 2 runs (104 atoms): 65 to 124 s each on 16 vCPUs (Intel Xeon)."]}